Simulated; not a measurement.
{"formula": "LaY2Au6", "space_group": "Immm", "property": "orbital make-up of the electronic states", "method": {"name": "r²SCAN, with Löwdin's projections of the states", "program": "our DFT code", "known_error": "In our tests on 61 crystals, our DFT code and VASP agreed within 0.05 eV on a centre and 1 point on a share nine times in ten, but another choice of orbitals often changes a share by 10 to 60% of itself, and typically moves a centre by 0.1 eV, or by 0.3 for an early metal's d and 0.7 for a metal's p."}, "notes": ["Our DFT code projects the states on free atoms' orbitals, made orthogonal by Löwdin's method, and our own script averages over energy, so counts and shares are approximate.", "A shell's centre is the mean energy of the middle 80% of its filled states, over all its element's atoms, and its marks are the means around their 10% and 90% points. Its count includes its share of the bonds, so a formally empty shell has one too.", "Energies are from the Fermi level, and states are counted down to −12 eV, or −17 for La 5d and Y 4d. A shell may have gaps between its marks, so its centre is a mean and needn't be a level. Weight in a distant band can pull a mark far out, and the centre too.", "Densities of states are of both spins, and are converged to about 5%, except beside narrow peaks and in dips. Those at the Fermi level are averaged over about 0.1 eV, so beside a steep edge they take in its tail.", "The rest of the states lies in shells that aren't named, such as most elements' outer s, or in no orbital, as between the atoms. Most metals' empty p shells aren't projected on, so their neighbours' counts and shares take in part of that weight.", "The d shells of La and Y are wide enough to take in part of the neighbours' states, so their weight in the filled states and at the Fermi level can be too high.", "The f shell of La is empty in the free atom, so its count is mixed in from other states, and its weight in the filled states and at the Fermi level depends much on the projection.", "These states are calculated without spin–orbit coupling, which would split Au 5d."], "structure": {"cell": {"a": 3.766, "b": 7.542, "c": 14.599}, "sites": [["La", "2a", 0, 0, 0], ["Y", "4j", 0.5, 0, 0.3588], ["Au", "4h", 0, 0.1824, 0.5], ["Au", "8l", 0, 0.3079, 0.3213]], "relaxed_in": "r²SCAN", "starting_structure": "a calculated one from the Alexandria database"}, "values": {"filled_shells": {"La 5d": {"electrons_per_atom": 2.2, "centre_eV": -2.79, "lower_mark_eV": -6.1, "upper_mark_eV": -0.2}, "La 4f": {"electrons_per_atom": 0.2, "centre_eV": -2.44, "lower_mark_eV": -5.7, "upper_mark_eV": -0.2}, "Y 4d": {"electrons_per_atom": 2.1, "centre_eV": -2.89, "lower_mark_eV": -6.1, "upper_mark_eV": -0.2}, "Au 5d": {"electrons_per_atom": 9.6, "centre_eV": -4.77, "lower_mark_eV": -6.1, "upper_mark_eV": -3.3}}, "states_at_the_fermi_level_per_eV_per_atom": 0.49, "mean_states_per_eV_per_atom_in_ranges_from_the_fermi_level": {"−1.5 to 0 eV": 0.36, "−0.3 to 0 eV": 0.52, "0 to 0.3 eV": 0.48, "0 to 1.5 eV": 0.64}, "shares_at_the_fermi_level_percent": {"Y 4d": 36, "La 5d": 19, "Au 5d": 6, "La 4f": 2, "the rest": 37}, "states_at_the_fermi_level_per_eV_per_atom_of_its_element": {"La 5d": 0.85, "La 4f": 0.11, "Y 4d": 0.8, "Au 5d": 0.044}}, "ground_state": {"method": "r²SCAN", "program": "our DFT code", "energy_above_hull_meV_per_atom": 84, "magnetic_order": "none"}, "notes_on_the_results": {"notes": ["Within 1.5 eV of the Fermi level the density of states, per eV and atom and averaged over about 0.1 eV, is highest (0.81) at +1.30 eV. Within 1.5 eV of the Fermi level it is lowest (0.20) at −1.45 eV."]}, "run_times": {"this_property": ["Our DFT code, r²SCAN single point with density of states (9 atoms, 10×10×10 k-mesh, 18×18×18 k-mesh for the density of states): 3.6 min on 16 vCPUs (Intel Xeon)."]}}